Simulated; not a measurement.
{"formula": "MnPO4", "space_group": "Pnma", "property": "band gap", "method": {"name": "HSE06, without phonons or spin–orbit coupling", "program": "dft", "known_error": "In our tests on 44 magnetic insulators of 3d metals, HSE06 missed the measured gap, mostly an edge of absorption, by 0.7 eV on average, and was usually too wide."}, "notes": ["HSE06's band edges were sought on its k-mesh, at points where the ground state's bands lie at or near their edges, and where its own levels pointed to a narrower gap. So a place that symmetry doesn't fix is usually taken from those bands, and is only rough.", "Excitations within a partly filled d shell can absorb light far below this gap.", "Coordinates of k are in the reciprocal axes of the conventional cell.", "The remaining notes are on the crystal's structure and ground state.", "A crystal with this formula and space group has been made, but this one began from another, predicted structure, and needn't have the same arrangement of atoms.", "r²SCAN+U can choose the wrong magnetic order, or give one to a crystal that really has none."], "structure": {"cell": {"a": 8.521, "b": 6.548, "c": 4.743}, "sites": [["Mn", "4a", 0, 0, 0], ["P", "4c", 0.1788, 0.25, 0.4611], ["O", "4c", 0.1244, 0.25, 0.767], ["O", "4c", 0.3635, 0.25, 0.4306], ["O", "8d", 0.1244, 0.0552, 0.3129]], "relaxed_in": "r²SCAN+U (U = 1.7 eV on Mn)", "starting_structure": "a calculated one from the Materials Project"}, "values": {"band_gap_eV": 2.55, "gap_type": "direct", "valence_top_at": "near k = (0, 0, 0.33)", "conduction_bottom_at": "near k = (0, 0, 0.33)", "least_direct_gap_eV": 2.55, "sizes_of_the_largest_moments_within_atomic_spheres_μB": {"Mn": 3.29}}, "ground_state": {"method": "r²SCAN+U", "program": "dft", "energy_above_hull_meV_per_atom": 5, "band_gap_eV": 1.03, "magnetic_order": "ferromagnetic"}, "notes_on_the_results": {"notes": ["Both edges belong to the majority spin.", "The remaining notes are on the crystal's structure and ground state.", "The crystal lies 5 meV per atom above another structure of this formula, one built by analogy with a form of MnAsO₄, in space group P2_1/c."]}, "run_times": {"this_property": ["HSE06 single point with band energies (24 atoms, 32 k-points, bands at 1 k-point, spin-polarised): 55 s on 16 vCPUs (AMD EPYC)."]}}